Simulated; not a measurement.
{"formula": "K4Nb2Si8O23", "space_group": "P-1", "property": "orbital make-up of the electronic states", "method": {"name": "r²SCAN, with Löwdin's projections of the states", "program": "our DFT code", "known_error": "In our tests on 61 crystals, our DFT code and VASP agreed within 0.05 eV on a centre and 1 point on a share nine times in ten, but another choice of orbitals often changes a share by 10 to 60% of itself, and typically moves a centre by 0.1 eV, or by 0.3 for an early metal's d and 0.7 for a metal's p."}, "notes": ["Our DFT code projects the states on free atoms' orbitals, made orthogonal by Löwdin's method, and our own script averages over energy, so counts and shares are approximate.", "A shell's centre is the mean energy of the middle 80% of its filled states, over all its element's atoms, and its marks are the means around their 10% and 90% points. Its count includes its share of the bonds, so a formally empty shell has one too.", "What a shell has below the lowest energy that is counted, as in the 2s bands of N, O and F, is left out, so its count can be short.", "Energies are from the valence-band top, and states are counted down to −12 eV, or −17 for K 3p. A shell may have gaps between its marks, so its centre is a mean and needn't be a level. Weight in a distant band can pull a mark far out, and the centre too.", "The shares of the highest filled and the lowest empty state are means over any states that are degenerate with them. Those within 0.3 eV can differ, since a flatter band nearby can outweigh that state.", "The rest of the states lies in shells that aren't named, such as most elements' outer s, or in no orbital, as between the atoms. Most metals' empty p shells aren't projected on, so their neighbours' counts and shares take in part of that weight.", "The remaining notes are on the crystal's structure and ground state.", "In a wide-gap oxide of Ti, V, Nb, Ta, Mo or W, the gap in r²SCAN is typically 0 to 15% below the measured edge of absorption, by our tests."], "structure": {"cell": {"a": 6.751, "b": 7.84, "c": 10.969, "alpha": 76.22, "beta": 89.83, "gamma": 72.34}, "sites": [["K", "2i", 0.2768, 0.2503, 0.4737], ["K", "2i", 0.3285, 0.1802, 0.1433], ["Nb", "2i", 0.2145, 0.7838, 0.6989], ["Si", "2i", 0.0188, 0.4077, 0.7822], ["Si", "2i", 0.1782, 0.8045, 0.0134], ["Si", "2i", 0.1746, 0.7968, 0.3801], ["Si", "2i", 0.4773, 0.3234, 0.7705], ["O", "1a", 0, 0, 0], ["O", "2i", 0.0042, 0.3792, 0.2521], ["O", "2i", 0.0497, 0.0079, 0.3114], ["O", "2i", 0.0964, 0.648, 0.3263], ["O", "2i", 0.0808, 0.6442, 0.0831], ["O", "2i", 0.1515, 0.7511, 0.5284], ["O", "2i", 0.2588, 0.7777, 0.8813], ["O", "2i", 0.2611, 0.2752, 0.795], ["O", "2i", 0.372, 0.8019, 0.1032], ["O", "2i", 0.3861, 0.9114, 0.643], ["O", "2i", 0.4205, 0.7583, 0.3475], ["O", "2i", 0.4451, 0.5392, 0.7419]], "relaxed_in": "r²SCAN", "starting_structure": "a calculated one from the Materials Project"}, "values": {"filled_shells": {"K 3p": {"electrons_per_atom": 6.0, "centre_eV": -11.2, "lower_mark_eV": -11.4, "upper_mark_eV": -10.9}, "Nb 4d": {"electrons_per_atom": 2.5, "centre_eV": -3.13, "lower_mark_eV": -5.3, "upper_mark_eV": -1.4}, "Si 3p": {"electrons_per_atom": 0.9, "centre_eV": -4.63, "lower_mark_eV": -7.1, "upper_mark_eV": -1.7}, "O 2p": {"electrons_per_atom": 5.1, "centre_eV": -2.55, "lower_mark_eV": -6.2, "upper_mark_eV": -0.4}}, "shares_within_0.3_eV_of_the_valence_band_top_percent": {"O 2p": 96, "Si 3p": 1, "Nb 4d": 1, "the rest": 2}, "shares_within_0.3_eV_of_the_conduction_band_bottom_percent": {"Nb 4d": 71, "O 2p": 18, "Si 3p": 5, "the rest": 6}, "shares_of_the_highest_filled_state_percent": {"O 2p": 97, "Si 3p": 1, "the rest": 2}, "shares_of_the_lowest_empty_state_percent": {"Nb 4d": 73, "O 2p": 16, "Si 3p": 5, "the rest": 6}}, "ground_state": {"method": "r²SCAN", "program": "our DFT code", "energy_above_hull_meV_per_atom": 0, "magnetic_order": "none"}, "notes_on_the_results": {"notes": ["The highest energy at which K 3p holds most of the states is −10.86 eV, and the next band begins 1.70 eV above that."]}, "run_times": {"this_property": ["Our DFT code, r²SCAN single point with density of states (37 atoms, 48 k-points, 432-point k-mesh for the density of states): 2.5 min on 16 vCPUs (AMD EPYC)."]}}